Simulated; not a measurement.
{"formula": "ZrVCo", "space_group": "Imma", "property": "magnetic ground state among collinear orders", "method": {"name": "r²SCAN", "program": "dft", "known_error": "On metals of V to Ni other than oxides and halides in our tests, it told rightly whether a magnet has a net moment or is an antiferromagnet in 82 of 96, made strong magnets' net moments 14% too large on average, and gave moments to 13 of 22 that have no magnetic order. Its competing phases and elements may have used any of our builds. Put on one zero, their energies agreed within 0.13 meV per atom in nine of ten, but about one magnetic run in fifty ended in another state."}, "notes": ["The moments are spins alone, and a site's is that within a sphere whose radius is about 0.4 of its atom's shortest bond.", "r²SCAN puts the magnetic metals Cr, Fe and Co too low in energy beside many of their compounds, so one that has been made can seem unstable, most of all where that element is among its competing phases.", "Plain r²SCAN's moments in the antiferromagnetic metals that we tested were about right where the measured ones are large, but 1 to 2 μB too high where those are about 2 μB or less. Plain r²SCAN also gives moments, small or large, to many metals that have no magnetic order."], "caution": "Some of these results are doubtful; see the notes after them.", "structure": {"cell": {"a": 4.893, "b": 5.199, "c": 7.044}, "sites": [["Zr", "4e", 0, 0.25, 0.6256], ["V", "4c", 0.25, 0.25, 0.25], ["Co", "4a", 0, 0, 0]], "relaxed_in": "r²SCAN", "starting_structure": "a calculated one from the Alexandria database"}, "values": {"magnetic_order": "antiferromagnetic", "kind_of_order_is_decided_in_this_method": false, "net_moment_μB_per_formula_unit": 0.0, "site_moments_μB": {"Co": [0.42, -0.42]}, "list_of_orders": [{"order": "the ground state's order (spins opposed in all of the Co–Co pairs at 2.60 Å)", "energy_meV_per_magnetic_atom": -0.1}, {"order": "parallel spins (0.1 μB on Co)", "energy_meV_per_magnetic_atom": 0}, {"order": "no moments", "energy_meV_per_magnetic_atom": 1.4}]}, "ground_state": {"method": "r²SCAN", "program": "dft", "energy_above_hull_meV_per_atom": 53}, "notes_on_the_results": {"notes": ["By their coarse meshes of k-points, the list's energies can be several meV off.", "The magnetic order is undecided, since the lowest states are too close to rank with confidence. The values are for one of them. Spins are opposed in all of the Co–Co pairs at 2.60 Å. The spins form alternating (011) layers, 2.1 Å apart. DFT often gives a metal weak moments that the real one lacks, so this one's may not be real.", "This is the lowest state found from eight collinear starts. The list's distances and energies, per Co, are from rougher runs with fewer k-points, on the structure relaxed from parallel spins. With the two compared states relaxed and with the full k-points, this state lies 1.6 meV per Co below parallel spins."]}}